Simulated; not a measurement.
{"formula": "Na3In2GaO6", "space_group": "C2/m", "property": "orbital make-up of the electronic states", "method": {"name": "r²SCAN, with Löwdin's projections of the states", "program": "our DFT code", "known_error": "In our tests on 61 crystals, our DFT code and VASP agreed within 0.05 eV on a centre and 1 point on a share nine times in ten, but another choice of orbitals often changes a share by 10 to 60% of itself, and typically moves a centre by 0.1 eV, or by 0.3 for an early metal's d and 0.7 for a metal's p."}, "notes": ["Our DFT code projects the states on free atoms' orbitals, made orthogonal by Löwdin's method, and our own script averages over energy, so counts and shares are approximate.", "A shell's centre is the mean energy of the middle 80% of its filled states, over all its element's atoms, and its marks are the means around their 10% and 90% points. Its count includes its share of the bonds, so a formally empty shell has one too.", "What a shell has below the lowest energy that is counted, as in the 2s bands of N, O and F, is left out, so its count can be short.", "Energies are from the valence-band top, and states are counted down to −12 eV, or −17 for In 5s and Ga 4s. A shell may have gaps between its marks, so its centre is a mean and needn't be a level. Weight in a distant band can pull a mark far out, and the centre too.", "The shares of the highest filled and the lowest empty state are means over any states that are degenerate with them. Those within 0.3 eV can differ, since a flatter band nearby can outweigh that state.", "These states are calculated without spin–orbit coupling, which would split In 5p.", "The remaining notes are on the crystal's structure and ground state.", "The gap in r²SCAN is typically 20 to 30% too narrow, by our tests."], "caution": "Some of these results are doubtful; see the notes after them.", "structure": {"cell": {"a": 5.467, "b": 9.477, "c": 5.701, "beta": 108.65}, "sites": [["Na", "2a", 0, 0, 0], ["Na", "4g", 0, 0.336, 0], ["In", "4h", 0, 0.1669, 0.5], ["Ga", "2d", 0, 0.5, 0.5], ["O", "4i", 0.2561, 0, 0.7058], ["O", "8j", 0.2263, 0.3431, 0.7091]], "relaxed_in": "r²SCAN", "starting_structure": "a calculated one from the Alexandria database"}, "values": {"filled_shells": {"In 5s": {"electrons_per_atom": 0.6, "centre_eV": -4.22, "lower_mark_eV": -4.8, "upper_mark_eV": -3.3}, "In 5p": {"electrons_per_atom": 0.7, "centre_eV": -2.55, "lower_mark_eV": -3.8, "upper_mark_eV": -1.2}, "Ga 4s": {"electrons_per_atom": 0.6, "centre_eV": -4.82, "lower_mark_eV": -5.1, "upper_mark_eV": -4.0}, "Ga 4p": {"electrons_per_atom": 0.8, "centre_eV": -2.79, "lower_mark_eV": -3.8, "upper_mark_eV": -1.4}, "O 2p": {"electrons_per_atom": 5.1, "centre_eV": -1.58, "lower_mark_eV": -4.1, "upper_mark_eV": -0.2}}, "shares_within_0.3_eV_of_the_valence_band_top_percent": {"O 2p": 95, "the rest": 4}, "shares_within_0.3_eV_of_the_conduction_band_bottom_percent": {"In 5s": 16, "O 2p": 12, "Ga 4s": 5, "the rest": 67}, "shares_of_the_highest_filled_state_percent": {"O 2p": 96, "the rest": 4}, "shares_of_the_lowest_empty_state_percent": {"In 5s": 16, "O 2p": 7, "Ga 4s": 5, "the rest": 72}}, "ground_state": {"method": "r²SCAN", "program": "our DFT code", "energy_above_hull_meV_per_atom": 24, "magnetic_order": "none"}, "notes_on_the_results": {"notes": ["The rest of the states lies in shells that aren't named, such as most elements' outer s, or in no orbital, as between the atoms. At the conduction-band bottom it is so large that the named shells are a poor description. Most metals' empty p shells aren't projected on, so their neighbours' counts and shares take in part of that weight."]}, "run_times": {"this_property": ["Our DFT code, r²SCAN single point with density of states (12 atoms, 180 k-points, 1,440-point k-mesh for the density of states): 10 s on 16 vCPUs (AMD EPYC)."]}}